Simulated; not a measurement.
{"material": "amorphous SiO₂/largely crystalline HfO₂ with an oxide layer of 75% Dy and 25% Gd", "family": "dipole layers between amorphous silica and largely crystalline hafnia", "design": {"dopant": "Gd", "codopant": "Dy", "share": 75}, "added_cations_1e14_per_cm2": {"Dy": 5.44, "Gd": 1.81}, "method": "Learned potentials made this structure. NEP89 quenched the two films, and PET-MAD relaxed them, and then, with every mass set to 25 u, melted the middle of the stack at 5000 K, held it at 3200 K for 4.5 ps, cooled it to 1400 K in 9 ps and then to 100 K, and relaxed it. r²SCAN in VASP at 420 eV (PAW, Γ point, dipole correction) then relaxed it for up to 12 steps, towards 0.12 eV/Å. Atoms tagged 0 stayed where the potentials put them, and those tagged 2 moved as one body. A threshold shift is the vacuum step of a blank, which is the same stack with a layer of HfO₂, less this stack's. The learned potential is poor for open 4f shells, so it melted Y in place of Dy, and only the DFT relaxation tells the two apart. There Dy is trivalent, with its 4f electrons held in the core, so their levels are left out of the gap. The learned potential is poor for open 4f shells, so it melted Y in place of Gd, and only the DFT relaxation tells the two apart. There Gd is trivalent, with its 4f electrons held in the core, so their levels are left out of the gap. Our DFT code has no PAW file of Eu, Gd or Yb with 4f in the core, so VASP calculated these cells. The undoped ones are our DFT code's.", "check_against_measurements": "This method missed its check: for six elements, differences between mean shifts were 0.32 V off, where 0.25 was allowed and predicting no change gives 0.44. That supports a large change's direction, and not its size. The other quantities are unchecked. Measured with Dy alone, in other stacks: about −0.25 V from a 1 nm cap, of which an unknown share reached the interface (Van Elshocht et al., Journal of Vacuum Science and Technology B 27, 209, 2009). Measured with Gd alone, in other stacks: about −0.35 V from a cap of unknown dose, though +0.11 V without the gate's silicon overlayer (Caraveo-Frescas et al., Applied Physics Letters, 2012).", "limits": "There is no silicon channel, gate metal or fixed charge, and the layer was put at the interface by hand. The potentials have no explicit long-range electrostatics. PET-MAD's energies favour large dipoles more than r²SCAN's do, so it probably exaggerates differences between layers. The slab's free faces can set its gap. The melt's height is fixed by an assumed volume for each oxide, which the added thickness mostly repeats.", "note": "This is one small glass. Its step scatters from glass to glass by 0.6 to 1.2 V, depending on the layer, so only the mean of many is a prediction. A state's shares are of its weight inside VASP's PAW spheres, and another division would give other shares.", "caution": "Some of these results are doubtful; see the notes after them.", "zero_of_the_shifts": "The blank only adds HfO₂ to HfO₂, which should shift nothing, yet its vacuum step lies 0.26 ± 0.05 V from that of the stack with no layer, for an unknown cause. So the zero of these shifts is unsure by about that much, and those from the blank were mostly more negative than the measured ones.", "threshold_shift_of_all_cells_V": {"mean": -0.451, "standard_error": 0.075, "cells": 128, "mean_from_the_stack_with_no_layer": -0.186}, "r2SCAN": {"vacuum_step_hafnia_less_silica_eV": -0.42, "slab_gap_eV": 4.006, "highest_filled_state_shares": {"O": 0.92, "Si": 0.0, "Hf": 0.08, "Dy": 0.0, "Gd": 0.0}, "lowest_empty_state_shares": {"O": 0.36, "Si": 0.13, "Hf": 0.12, "Dy": 0.16, "Gd": 0.23}, "threshold_shift_V": -1.24, "largest_force_left_eV_per_angstrom": 1.14, "dopants": {"Dy": {"effective_coordination_number": 5.41, "oxygen_bond_angstrom": 2.292, "share_of_its_oxygens_on_Si": 0.45, "share_of_its_oxygens_on_Hf": 0.79}, "Gd": {"effective_coordination_number": 4.29, "oxygen_bond_angstrom": 2.259, "share_of_its_oxygens_on_Si": 0.6, "share_of_its_oxygens_on_Hf": 0.5}}, "Si_O_Si_bridges": 40, "oxygens_on_one_Si": 16, "O_O_bonds": 0}, "structure_from_the_learned_potentials": {"cell_angstrom": [10.5, 10.5, 29.0], "elements": "O O O O O O Si O O O O Si O Si O O O O O O Si Si O O O Si O O Si Si O O Si O O O Si Si O O O Si O Si O Si O O O O O Si Si Si O O Si Si O Si O Si O Si O O O Si O O O Si O Hf Hf O O Hf O Hf Hf O O Hf O O Hf O O O O O Hf Hf Hf O O O O O O Hf O Hf O O O Hf O Hf O Hf Hf Hf O O Hf O O O O O O Hf O O O O O O O O Hf O O O Hf Hf O O Hf Hf O O O O O O Dy O Gd Dy O Dy O Dy O Dy O Dy O O Gd O", "tags": "01110010100100101010101110010100001011001011010001100111001001001101110112221122112222222111111122212222122211122111112121111222112112212122211111111111111111111111", "positions_angstrom": [[5.513, 0.102, 5.504], [9.62, 0.55, 9.693], [9.978, 6.55, 12.148], [6.342, 7.224, 10.318], [1.048, 9.253, 6.267], [4.401, 6.578, 8.392], [4.394, 3.44, 9.648], [0.268, 1.223, 5.463], [6.265, 0.666, 12.64], [9.171, 1.807, 7.449], [7.974, 6.078, 5.335], [0.203, 4.297, 13.883], [6.774, 4.021, 6.313], [9.333, 6.546, 8.076], [9.374, 3.819, 13.108], [2.059, 8.61, 8.581], [8.512, 9.958, 11.888], [5.366, 3.629, 8.394], [9.585, 6.65, 9.684], [2.837, 3.448, 8.954], [5.156, 7.678, 9.37], [8.251, 4.642, 6.113], [3.578, 5.949, 15.074], [6.856, 5.013, 11.756], [1.561, 4.861, 13.154], [6.03, 10.327, 8.518], [4.247, 4.987, 6.35], [6.401, 0.136, 10.038], [10.263, 1.562, 8.601], [2.401, 8.74, 10.14], [8.074, 7.434, 7.522], [4.642, 2.486, 6.096], [9.298, 1.867, 5.829], [9.106, 3.44, 5.391], [0.059, 1.064, 12.044], [2.879, 0.58, 6.003], [6.368, 1.32, 11.135], [0.294, 6.392, 10.796], [4.71, 0.629, 7.977], [7.489, 8.835, 5.408], [7.935, 1.912, 11.206], [4.408, 0.924, 6.387], [1.532, 7.545, 10.936], [1.674, 0.962, 11.795], [7.22, 0.104, 7.464], [3.372, 5.888, 16.7], [5.75, 8.758, 8.281], [9.016, 5.047, 7.502], [2.831, 7.26, 6.447], [4.312, 4.668, 10.716], [2.029, 10.197, 10.81], [1.318, 0.357, 6.383], [1.547, 7.996, 7.174], [1.559, 3.523, 9.996], [3.639, 7.393, 17.276], [1.128, 5.034, 10.414], [7.268, 7.373, 6.088], [4.265, 6.544, 6.77], [6.903, 8.631, 13.302], [5.257, 3.793, 6.782], [1.049, 0.831, 7.92], [5.246, 5.022, 12.007], [5.643, 7.14, 6.128], [7.098, 10.354, 5.852], [5.142, 2.282, 10.621], [3.968, 8.402, 10.298], [0.276, 7.023, 7.456], [9.175, 0.789, 11.219], [1.883, 5.469, 17.182], [0.232, 2.913, 9.331], [8.124, 0.929, 5.191], [7.489, 10.138, 13.22], [1.904, 9.906, 20.065], [0.15, 1.818, 23.379], [0.15, 7.073, 23.377], [5.403, 2.971, 23.8], [2.547, 0.928, 13.159], [7.314, 0.509, 19.634], [8.904, 8.223, 23.802], [8.901, 9.658, 22.273], [0.355, 0.864, 19.772], [7.065, 1.891, 18.171], [1.895, 8.22, 23.803], [7.15, 7.074, 23.382], [7.15, 0.569, 21.792], [3.65, 0.569, 21.79], [1.9, 4.407, 22.28], [5.401, 8.222, 23.809], [8.901, 5.78, 23.75], [4.449, 2.22, 18.798], [8.83, 4.538, 20.15], [8.528, 6.803, 18.926], [9.171, 8.598, 18.487], [5.478, 8.569, 17.736], [10.489, 5.757, 19.616], [8.964, 9.821, 20.174], [7.154, 3.295, 21.985], [3.65, 5.82, 21.795], [0.153, 5.812, 21.797], [9.822, 2.302, 17.023], [0.152, 3.286, 21.988], [3.65, 7.071, 23.381], [5.397, 0.531, 23.747], [1.899, 9.656, 22.272], [7.294, 9.568, 18.183], [0.15, 8.536, 21.979], [1.903, 5.778, 23.751], [5.402, 4.411, 22.276], [5.32, 4.498, 20.164], [3.661, 0.62, 19.689], [0.062, 10.246, 18.093], [5.4, 9.659, 22.278], [8.904, 4.409, 22.279], [6.749, 5.739, 19.639], [4.297, 4.694, 17.376], [9.066, 1.842, 19.794], [0.692, 3.798, 16.59], [5.485, 10.265, 20.152], [1.898, 2.968, 23.808], [1.998, 1.993, 19.762], [3.651, 3.294, 21.991], [5.721, 7.331, 19.245], [1.691, 4.701, 20.014], [3.103, 3.715, 18.89], [7.121, 3.454, 15.408], [8.899, 0.528, 23.746], [3.651, 8.542, 21.992], [0.15, 0.562, 21.794], [7.181, 4.65, 17.9], [9.934, 4.795, 17.862], [7.149, 5.821, 21.798], [5.173, 3.846, 13.16], [3.405, 10.341, 14.947], [8.901, 2.97, 23.805], [5.398, 5.78, 23.75], [8.349, 0.178, 14.448], [7.151, 1.825, 23.375], [8.594, 3.245, 18.412], [7.15, 8.542, 21.991], [1.899, 0.526, 23.744], [3.649, 1.821, 23.376], [7.448, 4.11, 13.639], [0.485, 7.583, 19.01], [4.093, 1.811, 15.281], [2.214, 2.88, 17.353], [0.977, 3.021, 14.678], [1.695, 10.004, 15.892], [4.661, 6.4, 12.616], [1.96, 8.815, 17.913], [7.473, 6.013, 14.156], [9.98, 0.121, 15.956], [5.418, 7.6, 14.59], [9.382, 8.369, 16.52], [8.344, 6.175, 16.349], [3.826, 9.875, 18.141], [3.137, 3.03, 13.801], [3.402, 8.666, 13.8], [5.58, 2.885, 16.831], [10.22, 5.174, 15.188], [7.787, 7.061, 11.91], [2.04, 2.506, 11.233], [6.449, 7.288, 16.486], [2.597, 6.82, 13.156], [4.993, 9.454, 15.77]]}, "structure_after_r2SCAN": {"cell_angstrom": [10.5, 10.5, 29.0], "elements": "O O O O O O Si O O O O Si O Si O O O O O O Si Si O O O Si O O Si Si O O Si O O O Si Si O O O Si O Si O Si O O O O O Si Si Si O O Si Si O Si O Si O Si O O O Si O O O Si O Hf Hf O O Hf O Hf Hf O O Hf O O Hf O O O O O Hf Hf Hf O O O O O O Hf O Hf O O O Hf O Hf O Hf Hf Hf O O Hf O O O O O O Hf O O O O O O O O Hf O O O Hf Hf O O Hf Hf O O O O O O Dy O Gd Dy O Dy O Dy O Dy O Dy O O Gd O", "tags": "01110010100100101010101110010100001011001011010001100111001001001101110112221122112222222111111122212222122211122111112121111222112112212122211111111111111111111111", "positions_angstrom": [[5.513, 0.102, 5.504], [9.61, 0.55, 9.686], [9.946, 6.584, 12.166], [6.3, 7.266, 10.368], [1.048, 9.253, 6.267], [4.401, 6.578, 8.392], [4.372, 3.478, 9.637], [0.268, 1.223, 5.463], [6.143, 0.747, 12.588], [9.171, 1.807, 7.449], [7.974, 6.078, 5.335], [-0.292, 4.137, 13.931], [6.774, 4.021, 6.313], [9.333, 6.546, 8.076], [8.912, 3.674, 13.096], [2.059, 8.61, 8.581], [8.407, 9.992, 11.906], [5.366, 3.629, 8.394], [9.564, 6.627, 9.675], [2.837, 3.448, 8.954], [5.132, 7.696, 9.384], [8.251, 4.642, 6.113], [3.357, 5.937, 15.054], [6.547, 5.102, 11.841], [1.137, 4.668, 13.315], [6.03, 10.327, 8.518], [4.247, 4.987, 6.35], [6.335, 0.144, 10.036], [10.263, 1.562, 8.601], [2.368, 8.748, 10.152], [8.074, 7.434, 7.522], [4.642, 2.486, 6.096], [9.298, 1.867, 5.829], [9.106, 3.44, 5.391], [-0.03, 1.087, 12.029], [2.879, 0.58, 6.003], [6.311, 1.366, 11.088], [0.248, 6.405, 10.796], [4.71, 0.629, 7.977], [7.489, 8.835, 5.408], [7.874, 1.92, 11.1], [4.408, 0.924, 6.387], [1.456, 7.574, 10.912], [1.584, 0.97, 11.782], [7.22, 0.104, 7.464], [2.858, 6.063, 16.616], [5.75, 8.758, 8.281], [9.016, 5.047, 7.502], [2.831, 7.26, 6.447], [4.184, 4.72, 10.65], [1.977, 10.208, 10.814], [1.318, 0.357, 6.383], [1.547, 7.996, 7.174], [1.55, 3.54, 9.989], [3.064, 7.596, 17.13], [1.1, 5.036, 10.458], [7.268, 7.373, 6.088], [4.265, 6.544, 6.77], [6.705, 8.702, 13.294], [5.257, 3.793, 6.782], [1.049, 0.831, 7.92], [4.926, 5.12, 12.035], [5.643, 7.14, 6.128], [7.098, 10.354, 5.852], [5.095, 2.338, 10.61], [3.941, 8.44, 10.282], [0.276, 7.023, 7.456], [9.089, 0.794, 11.2], [1.248, 5.865, 16.641], [0.23, 2.931, 9.298], [8.124, 0.929, 5.191], [7.322, 10.198, 13.191], [1.199, 10.031, 19.904], [-0.576, 1.965, 23.23], [-0.575, 7.22, 23.228], [4.677, 3.118, 23.651], [2.378, 0.971, 13.192], [6.631, 0.616, 19.512], [8.178, 8.37, 23.652], [8.175, 9.805, 22.124], [-0.339, 0.988, 19.597], [6.461, 2.042, 18.085], [1.169, 8.368, 23.654], [6.424, 7.222, 23.233], [6.424, 0.716, 21.643], [2.924, 0.716, 21.641], [1.174, 4.554, 22.131], [4.675, 8.37, 23.66], [8.175, 5.928, 23.601], [3.864, 2.3, 18.808], [8.146, 4.654, 20.048], [7.864, 6.965, 19.021], [8.511, 8.709, 18.311], [4.859, 8.714, 17.658], [9.781, 5.968, 19.558], [8.278, 9.956, 20.028], [6.428, 3.442, 21.836], [2.924, 5.967, 21.646], [-0.572, 5.959, 21.648], [9.459, 2.488, 17.265], [-0.574, 3.433, 21.839], [2.924, 7.218, 23.232], [4.672, 0.678, 23.598], [1.173, 9.803, 22.123], [6.666, 9.703, 18.04], [-0.576, 8.683, 21.83], [1.177, 5.926, 23.602], [4.676, 4.559, 22.127], [4.581, 4.631, 20.043], [2.959, 0.701, 19.531], [-0.607, 10.33, 17.906], [4.674, 9.806, 22.129], [8.178, 4.556, 22.13], [6.084, 5.906, 19.524], [3.67, 5.002, 17.566], [8.366, 1.955, 19.756], [0.213, 4.072, 16.665], [4.78, 10.329, 19.977], [1.172, 3.115, 23.659], [1.321, 2.094, 19.613], [2.925, 3.441, 21.842], [5.057, 7.484, 19.185], [1.016, 4.876, 19.878], [2.669, 3.903, 19.112], [6.632, 3.573, 15.472], [8.173, 0.675, 23.596], [2.925, 8.69, 21.843], [-0.576, 0.709, 21.645], [6.543, 4.758, 17.869], [9.324, 4.998, 17.815], [6.423, 5.968, 21.648], [4.823, 3.908, 13.163], [2.995, 10.431, 15.029], [8.175, 3.118, 23.656], [4.673, 5.928, 23.601], [8.107, 0.353, 14.412], [6.425, 1.972, 23.226], [7.994, 3.368, 18.402], [6.424, 8.69, 21.842], [1.173, 0.673, 23.595], [2.923, 1.968, 23.227], [7.026, 4.153, 13.708], [-0.177, 7.737, 18.937], [3.632, 1.915, 15.375], [1.831, 3.338, 17.367], [0.386, 2.884, 14.853], [1.194, 10.17, 15.803], [4.202, 6.449, 12.593], [1.274, 8.894, 17.746], [7.078, 6.089, 14.137], [9.696, 0.68, 15.825], [5.053, 7.736, 14.517], [8.789, 8.062, 16.5], [7.752, 6.181, 16.341], [3.146, 10.056, 17.898], [2.828, 3.101, 13.826], [2.951, 8.709, 13.917], [4.98, 3.144, 16.895], [9.593, 5.057, 15.13], [7.643, 7.06, 12.037], [1.983, 2.507, 11.228], [5.842, 7.343, 16.487], [2.114, 6.821, 13.354], [4.652, 9.588, 15.693]]}, "notes_on_the_results": {"known_limit": "Where our DFT code holds a lanthanide's 4f shell in the core, it uses pslibrary's PAW files with an added f projector. That projector was set by agreement with VASP, so a repeat in VASP isn't wholly independent. "}, "run_times": ["melt and quench of 2 cells with the learned potential PET-MAD, 64 runs (164 atoms): 3,601 to 6,739 s each on 4 vCPUs (AMD EPYC).", "r²SCAN relaxation in VASP, 128 runs (164 atoms): 1,107 to 6,938 s each on 16 vCPUs (AMD EPYC, Intel Xeon).", "HSE06 single point in VASP, 4 runs (164 atoms): 1,391 to 2,169 s each on 16 vCPUs (AMD EPYC, Intel Xeon)."]}